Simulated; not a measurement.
{"formula": "Mg16AuZn12", "space_group": "Cm", "property": "Mössbauer parameters", "of": {"nucleus": "197Au"}, "method": {"name": "r²SCAN", "program": "dft", "known_error": "Those of linear gold(I) were 11 to 38% too small, and those of square-planar gold(III) up to 1.9 mm/s off, most of all where the measured one is near zero."}, "notes": ["Spin–orbit coupling is left out, which can move the gradients at and beside Au. In our tests it moved some heavy elements' by next to nothing, and Bi's in Bi₂Se₃ by over half.", "The line was fitted to shifts from −1.47 to +2.45 mm/s, so one outside that range may be further off."], "structure": {"cell": {"a": 10.156, "b": 13.888, "c": 8.959, "beta": 124.48}, "sites": [["Mg", "2a", 0, 0, 0], ["Mg", "2a", 0.0553, 0, 0.6923], ["Mg", "2a", 0.3301, 0, 0.3456], ["Mg", "2a", 0.6072, 0, 0.3138], ["Mg", "4b", 0.0254, 0.2988, 0.3324], ["Mg", "4b", 0.0345, 0.3778, 0.9973], ["Mg", "4b", 0.2118, 0.189, 0.6912], ["Mg", "4b", 0.3231, 0.318, 0.0045], ["Mg", "4b", 0.3477, 0.3471, 0.4114], ["Mg", "4b", 0.4622, 0.1574, 0.6163], ["Au", "2a", 0.3288, 0, 0.6696], ["Zn", "2a", 0.6546, 0, 0.8313], ["Zn", "2a", 0.8117, 0, 0.1772], ["Zn", "4b", 0.0154, 0.1877, 0.8359], ["Zn", "4b", 0.0842, 0.0942, 0.3604], ["Zn", "4b", 0.1817, 0.19, 0.1955], ["Zn", "4b", 0.2498, 0.4032, 0.6514], ["Zn", "4b", 0.2841, 0.0938, 0.0317]], "relaxed_in": "r²SCAN", "starting_structure": "a calculated one from the Alexandria database"}, "values": {"sites": {"Au": {"isomer_shift_mm_per_s": null, "quadrupole_splitting_mm_per_s": 1.44, "Vzz_1e21_V_per_m2": 13.3, "asymmetry": 0.35, "Vzz_axis": "towards a neighbouring Mg"}}}, "ground_state": {"method": "r²SCAN", "program": "dft", "energy_above_hull_meV_per_atom": 46, "magnetic_order": "none"}, "notes_on_the_results": {"notes": ["The parameters are for atoms at rest. Velocities are for the γ ray of 77.3 keV. The splitting has the sign of eQVzz, for the ground level's tabulated quadrupole moment Q of +547 mb (Stone, IAEA, INDC(NDS)-0833, 2021).", "At Au the isomer shift comes out as +4.35 mm/s.", "By Löwdin's projections in the DFT code, Au's d orbitals hold 9.80 electrons, and dxy + dx²−y² − (dxz + dyz)/2 − dz² is −0.02, with z along the axis of Vzz. These counts move charge from anions to cations, so they compare only between sites with like neighbours, and to about 0.03 electron. A positive imbalance makes Vzz more positive, but uneven p orbitals, which aren't counted, often outweigh it.", "The isomer shift is against a source in Pt, from the density at the nucleus by a straight line that is fitted to the measured shifts of 12 sites. It misses those by nearly a fifth of their range, so the shift isn't given as a value."]}, "run_times": {"this_property": ["r²SCAN single point with electric field gradients (29 atoms, 192 k-points): 1.7 min on 16 vCPUs (Intel Xeon).", "r²SCAN single point with electric field gradients on a coarser k-mesh as a check (29 atoms, 96 k-points): 2.6 min on 4 vCPUs (Intel Xeon).", "r²SCAN single point (29 atoms, 180 k-points): 3.0 min on 16 vCPUs (Intel Xeon).", "Together these used 86 vCPU-minutes."]}}